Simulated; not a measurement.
{"formula": "Mg2NiAs2", "space_group": "P6_3/mmc", "property": "Bader charges", "method": {"name": "r²SCAN, with Bader's analysis of the density", "program": "our DFT code", "known_error": "In our tests on over 100 crystals, our DFT code's and VASP's mean charges of an element differed by 0.01 e in the median, and by about 0.3 e at most, in perchlorates, where our DFT code's match a calculation with all the electrons."}, "notes": ["Sites are numbered by element in the order of the structure's list, and are given only where an element's atoms differ by 0.05 e or more.", "A Bader charge is not an oxidation state: in a salt it's usually smaller, and in an alloy it also counts how the atoms share the space.", "Our own script averages the atoms' charges, and gives any maximum of the density on a bond between two like atoms of a non-metal or metalloid to those atoms.", "Electrons between the atoms, as in an electride, count as an atom's unless the density has a maximum there."], "structure": {"cell": {"a": 4.083, "c": 11.82}, "sites": [["Mg", "4f", "1/3", "2/3", 0.6074], ["Ni", "2b", 0, 0, 0.25], ["As", "2a", 0, 0, 0], ["As", "2c", "1/3", "2/3", 0.25]], "relaxed_in": "r²SCAN", "starting_structure": "a calculated one from the Alexandria database"}, "values": {"mean_charges_e": {"Mg": 1.65, "Ni": -0.32, "As": -1.49}, "charges_of_unlike_sites_e": {"As1": -1.82, "As2": -1.16}, "mean_basin_volumes_Å3": {"Mg": 5.9, "Ni": 15.3, "As": 29.1}}, "ground_state": {"method": "r²SCAN", "program": "our DFT code", "energy_above_hull_meV_per_atom": 135, "magnetic_order": "none"}, "run_times": {"this_property": ["Our DFT code, r²SCAN single point with Bader charges (10 atoms, 720 k-points): 35 s on 4 vCPUs (Intel Xeon)."]}}